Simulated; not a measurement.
{"formula": "Sc3MnGa3", "space_group": "C2/m", "property": "magnetic moments under pressure", "method": {"name": "r²SCAN, from cells of slightly less and more volume with the shape and atoms relaxed, at 0 K", "program": "dft", "known_error": "In our tests of r²SCAN on three strongly magnetic metals, the net moment's fall with pressure was within 12% of the measured one in two of them, but three times too small in YFe₂, and in 29 crystals whose d ln m/d ln V was 1 or more, another meta-GGA found no magnetic order in half, and typically differed by a factor of two in the rest."}, "notes": ["The remaining notes are on the crystal's structure and ground state.", "r²SCAN can give a metal moments that are too large, or that the real one lacks, and can choose the wrong order."], "values": {"log_moment_slope_with_log_volume": 0.61, "hydrostatic_bulk_modulus_GPa": 83.1}, "structure": {"cell": {"a": 10.372, "b": 4.124, "c": 13.27, "beta": 109.45}, "sites": [["Sc", "4i", 0.0216, 0, 0.3782], ["Sc", "4i", 0.1036, 0, 0.9221], ["Sc", "4i", 0.2356, 0, 0.2262], ["Mn", "4i", 0.2619, 0, 0.6012], ["Ga", "4i", 0.3714, 0, 0.4527], ["Ga", "4i", 0.3863, 0, 0.9252], ["Ga", "4i", 0.4769, 0, 0.7696]], "relaxed_in": "r²SCAN", "starting_structure": "a calculated one from the Alexandria database"}, "ground_state": {"method": "r²SCAN", "program": "dft", "energy_above_hull_meV_per_atom": 24, "magnetic_order": "ferromagnetic"}, "notes_on_the_results": {"notes": ["With 2% less and more volume (steps of 0.02 in ln V), and the shape and atoms relaxed, in the same magnetic order, the pressure changes by +1.73 and −1.59 GPa, which is a bulk modulus of 83.1 GPa. Each 1% of volume changes a by 0.34%, b by 0.33% and c by 0.34%, and the angles too.", "The integral of the spin density's size, which is 0.72 μB per atom, changes by −1.24% when squeezed and by +1.20% when stretched, so d ln m/d ln V is 0.61. The net moment changes by −0.024 and +0.023 μB per formula unit."]}, "run_times": {"this_property": ["r²SCAN relaxation in a fixed cell, 7 runs (14 atoms, 400 k-points, spin-polarised): from 91 s (2 steps) to 4.5 min (4 steps) on 16 vCPUs (Intel Xeon), summing to 17 min."]}}